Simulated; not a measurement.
{"formula": "Rh2FeGe", "space_group": "I4/mmm", "property": "magnetic ground state among collinear orders", "method": {"name": "r²SCAN", "program": "dft", "known_error": "On metals of V to Ni other than oxides and halides in our tests, it told rightly whether a magnet has a net moment or is an antiferromagnet in 82 of 96, made strong magnets' net moments 14% too large on average, and gave moments to 13 of 22 that have no magnetic order. Its competing phases and elements may have used any of our builds. Put on one zero, their energies agreed within 0.13 meV per atom in nine of ten, but about one magnetic run in fifty ended in another state."}, "notes": ["The moments are spins alone, and a site's is that within a sphere whose radius is about 0.4 of its atom's shortest bond.", "Moments that are too large can reverse the polarisation's sign, as they do in iron.", "r²SCAN puts the magnetic metals Cr, Fe and Co too low in energy beside many of their compounds, so one that has been made can seem unstable, most of all where that element is among its competing phases.", "In our tests r²SCAN made most magnetic metals' net moments too large, a few by over half. A weak moment can be several times too large, and even a large one may not be real."], "caution": "Some of these results are doubtful; see the notes after them.", "structure": {"cell": {"a": 3.994, "c": 6.758}, "sites": [["Rh", "4d", 0, 0.5, 0.25], ["Fe", "2a", 0, 0, 0], ["Ge", "2b", 0, 0, 0.5]], "relaxed_in": "r²SCAN", "starting_structure": "a calculated one from the Alexandria database"}, "values": {"magnetic_order": "ferromagnetic", "kind_of_order_is_decided_in_this_method": true, "net_moment_μB_per_formula_unit": 4.12, "magnetisation_T": 0.89, "site_moments_μB": {"Rh": 0.44, "Fe": 3.32}, "spin_polarisation_at_fermi_level_percent": -5, "list_of_orders": [{"order": "parallel spins", "energy_meV_per_magnetic_atom": 0}, {"order": "spins opposed in none of the Fe–Fe pairs at 3.99 Å, half at 4.40 Å and all at 6.76 Å", "energy_meV_per_magnetic_atom": 65}, {"order": "spins opposed in half of the Fe–Fe pairs at 3.99 Å, 1/4 at 4.40 Å and none at 6.76 Å", "energy_meV_per_magnetic_atom": 77}, {"order": "spins opposed in all of the Fe–Fe pairs at 3.99 Å, half at 4.40 Å and all at 6.76 Å", "energy_meV_per_magnetic_atom": 86}]}, "measured": ["Measured on Rh2FeGe (L21 type, tetragonally distorted, I4/mmm): saturation moment per atom 0.547 μB (77 K, in 3 kOe field, may be unsaturated).", "Measured on Rh2FeGe (phase not stated): saturation moment per atom 0.547 μB (77 K, in 3 kOe)."], "ground_state": {"method": "r²SCAN", "program": "dft", "energy_above_hull_meV_per_atom": 9}, "notes_on_the_results": {"notes": ["By their coarse meshes of k-points, the list's energies can be several meV off.", "The polarisation is averaged over about 0.1 eV, and is negative since it favours the minority spin.", "Learned potentials relaxed some other structures of this formula and put them higher, and DFT didn't calculate them, so one may still be lower.", "This is the lowest state found from ten collinear starts. The list's distances and energies, per Fe, are from rougher runs with fewer k-points, on the structure relaxed from parallel spins. With the two compared states relaxed and with the full k-points, the best other state of short period (spins opposed in all of the pairs at 3.99 Å, half at 4.40 Å and none at 6.76 Å) lies 127 meV per Fe higher. An order that turns over less often, as with two layers up and two down, or unevenly, as with one spin in four, lies closer to parallel spins, at +65 meV per Fe in the rougher runs, but isn't counted as the best other state. At least one more order whose period is longer than the shortest in its direction lies closer too, and isn't counted either. The list leaves out further states, from +130 up."]}}